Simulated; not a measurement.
{"formula": "Zn2Ga10Sn", "space_group": "Fmmm", "property": "Bader charges", "method": {"name": "r²SCAN, with Bader's analysis of the density", "program": "our DFT code", "known_error": "In our tests on over 100 crystals, our DFT code's and VASP's mean charges of an element differed by 0.01 e in the median, and by about 0.3 e at most, in perchlorates, where our DFT code's match a calculation with all the electrons."}, "notes": ["Sites are numbered by element in the order of the structure's list, and are given only where an element's atoms differ by 0.05 e or more.", "A Bader charge is not an oxidation state: in a salt it's usually smaller, and in an alloy it also counts how the atoms share the space.", "Our own script averages the atoms' charges, and gives any maximum of the density on a bond between two like atoms of a non-metal or metalloid to those atoms.", "Electrons between the atoms, as in an electride, count as an atom's unless the density has a maximum there.", "The values leave out spin–orbit coupling.", "The remaining notes are on the crystal's structure and ground state.", "r²SCAN puts grey tin, the reference for Sn, about 0.1 eV per atom too far below white tin, the metal (against the real difference in Mehl et al., arXiv:2010.07168). So a metal's formation energy can be about 0.1 eV too high for each Sn atom, as our fit to measured intermetallics also finds, with a wide scatter. That changes its energy above the hull only where elemental Sn is a competing phase."], "caution": "The crystal's structure or ground state is in some doubt; see the notes after the results.", "values": {"mean_charges_e": {"Zn": 0.01, "Ga": -0.02, "Sn": 0.14}, "charges_of_unlike_sites_e": {"Ga1": 0.01, "Ga2": -0.06, "Ga3": 0.02}, "mean_basin_volumes_Å3": {"Zn": 15.8, "Ga": 18.4, "Sn": 27.3}}, "structure": {"cell": {"a": 5.044, "b": 11.743, "c": 16.417}, "sites": [["Zn", "8e", 0.25, 0.25, 0], ["Ga", "8d", 0.25, 0, 0.25], ["Ga", "16m", 0, 0.109, 0.3949], ["Ga", "16m", 0, 0.1824, 0.1749], ["Sn", "4a", 0, 0, 0]], "relaxed_in": "r²SCAN", "starting_structure": "a calculated one from the Alexandria database"}, "ground_state": {"method": "r²SCAN", "program": "our DFT code", "energy_above_hull_meV_per_atom": 165, "magnetic_order": "none"}, "notes_on_the_results": {"notes": ["The remaining notes are on the crystal's structure and ground state.", "The crystal's relaxation moved far from the starting structure."]}, "run_times": {"this_property": ["Our DFT code, r²SCAN single point with Bader charges (13 atoms, 375 k-points): 23 s on 16 vCPUs (Intel Xeon)."]}}